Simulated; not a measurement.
{"material": "amorphous Ge₁₆S₈₄", "family": "infrared chalcogenide glasses", "design": {"base": "S", "second": "Ge", "second_percent": 16, "third": null, "third_percent": 0, "fourth": null, "fourth_percent": 0}, "nominal_atomic_percent": {"Ge": 16.0, "S": 84.0}, "method": "One cell of this glass, which learned potentials quenched from the melt and DFT then relaxed. One cell's values scatter about the glass's. The melts were cooled under a load, which was chosen to bring six trial glasses near their measured densities. So fast a quench leaves more disorder than a real glass has, and the composition may really crystallise or unmix. VASP then calculated the cells in r²SCAN+rVV10 at one k-point, without spin. A cell counts as relaxed if no force is over 0.15 eV/Å. A learned potential proposes how the ions follow a strain or a field, and directions in which it slides are pinned. That can leave one cell's modulus a fifth too high. The moduli are Voigt's averages, an upper bound. Neighbours are counted within 0.4 Å of the sum of their covalent radii but not across four-membered rings, and their means are over the atoms. The mean bond length averages each kind of bond's median. The formation energy is from the elements' crystals and molecules, whose runs had their own cutoff and k-meshes, with no correction. The electrons' responses are plain r²SCAN's. The spectrum is of independent electrons on a finer mesh, with the empty bands raised by HSE06's shift. Tauc's line is fitted where α is 100,000 to 400,000 per cm. The index is at 1550 nm, from that spectrum alone. The index leaves out the defects' absorption, below the Tauc gap or under 0.25 eV in r²SCAN. A nearly gapless cell's index can be a fifth from the others'.", "check_against_measurements": {"summary": "Against measurements on chalcogenide films and glasses, this method's mean error, and its root-mean-square error in a change, were: density 3% low and 4% (32 cases, and 1 with no value); Young's modulus 14% low and 20% (32 cases); index 7% high and 11% (18 cases); dielectric constant κ 4% high and 24% (8 cases, and 2 with no value); Tauc gap 22% low and 29% (27 cases). Over amorphous materials of all sorts, they were 1% high and 2% for 50 bond lengths, and 1% high and 13% for 53 coordination numbers. Between like materials the Tauc gap did no better than predicting no change. There were too few cases to judge dielectric constant κ. No formation energy or thermal conductivity was compared.", "properties": {"density": {"bar": "met", "least_change_taken_as_resolved": "10%"}, "Young's modulus": {"bar": "missed, with an error in a change of 20%, against a bar of 13% and 44% for predicting no change", "least_change_taken_as_resolved": "22%"}, "refractive index": {"bar": "missed, with an error in a change of 11%, against a bar of 3.5% and 22% for predicting no change", "least_change_taken_as_resolved": "13%"}, "mean bond length": {"bar": "missed, with an error in a change of 2.7% among films, against a bar of 2% and 22% for predicting no change", "least_change_taken_as_resolved": "4%"}, "mean coordination number": {"bar": "missed, with an error in a change of 13% (15% among films), against a bar of 10% and 69% for predicting no change", "least_change_taken_as_resolved": "17%"}}, "failed": {"Tauc gap, between like materials": "an error in a change of 29%, against a bar of 9% and 24% for predicting no change"}}, "atoms_in_the_cell": {"Ge": 16, "S": 84}, "density_g_per_cm3": 2.264, "youngs_modulus_gpa": 9.123, "mean_coordination": 2.32, "mean_bond_length_angstrom": 2.156, "formation_energy_ev_per_atom": -0.092, "static_dielectric_constant": 5.081, "refractive_index": 2.017, "bulk_modulus_gpa": 8.457, "shear_modulus_gpa": 3.455, "electronic_dielectric_constant": 4.194, "hse06_gap_between_levels_at_gamma_ev": 2.944, "failures": [], "structure_from_the_learned_potential": {"cubic_cell_side_angstrom": 13.913, "positions_angstrom": {"Ge": [[8.137, 3.213, 11.442], [1.671, 6.733, 1.688], [0.764, 3.883, 13.784], [4.149, 12.791, 7.426], [5.847, 10.887, 12.09], [9.291, 5.878, 11.72], [13.475, 1.48, 1.765], [11.643, 0.289, 4.372], [6.767, 0.216, 12.711], [3.674, 10.477, 4.963], [12.449, 12.123, 2.078], [6.421, 4.279, 2.652], [4.486, 13.702, 4.185], [6.85, 11.637, 5.596], [3.224, 10.558, 10.952], [11.021, 8.541, 10.601]], "S": [[3.268, 11.998, 3.396], [12.508, 7.724, 4.286], [7.559, 2.659, 6.259], [3.747, 0.628, 6.1], [12.38, 11.371, 9.678], [6.106, 1.096, 9.871], [2.248, 7.627, 6.148], [3.839, 7.177, 2.188], [12.665, 2.183, 3.74], [4.902, 4.272, 0.988], [0.702, 9.828, 12.551], [8.922, 6.834, 6.425], [6.124, 9.764, 1.358], [13.19, 6.267, 9.123], [3.886, 11.701, 12.753], [1.503, 2.549, 1.458], [1.751, 5.83, 13.57], [12.468, 12.918, 11.091], [9.378, 5.531, 3.023], [5.215, 10.033, 10.124], [12.11, 2.08, 0.081], [5.665, 6.321, 9.074], [1.169, 2.976, 11.768], [13.392, 0.456, 10.058], [10.142, 3.996, 10.909], [4.191, 0.311, 0.968], [9.161, 7.444, 10.141], [12.958, 11.113, 4.024], [13.283, 3.6, 6.926], [9.927, 0.391, 5.864], [5.101, 3.913, 4.424], [7.822, 10.803, 1.828], [2.923, 11.005, 6.973], [4.086, 5.52, 10.079], [7.55, 12.272, 11.761], [10.204, 6.827, 13.51], [9.491, 3.935, 1.742], [3.789, 3.674, 9.067], [11.846, 10.716, 0.495], [9.036, 9.132, 1.301], [1.856, 3.444, 8.718], [11.685, 7.998, 12.703], [9.947, 12.44, 6.698], [5.106, 1.283, 11.665], [8.047, 2.712, 2.564], [6.33, 12.347, 7.646], [0.754, 5.47, 3.307], [5.045, 7.771, 7.774], [3.262, 13.428, 9.402], [13.264, 3.483, 10.921], [6.246, 4.212, 6.093], [2.06, 8.734, 11.436], [10.889, 9.441, 1.89], [6.075, 13.406, 0.792], [13.366, 12.87, 5.001], [4.078, 6.728, 6.251], [10.49, 10.63, 9.935], [6.669, 13.318, 4.155], [5.798, 9.776, 4.942], [13.076, 5.477, 11.114], [0.325, 8.53, 1.595], [1.335, 3.939, 6.683], [2.279, 8.797, 4.448], [7.517, 6.255, 2.516], [7.34, 5.089, 12.399], [6.984, 2.917, 9.555], [12.473, 4.094, 0.229], [6.371, 9.105, 13.333], [0.262, 13.324, 1.384], [12.245, 7.038, 6.234], [13.099, 1.491, 7.041], [1.441, 9.885, 0.549], [13.022, 8.238, 9.541], [1.918, 11.93, 9.747], [9.023, 11.081, 5.473], [11.938, 1.102, 8.645], [9.328, 5.092, 7.491], [10.674, 13.348, 2.551], [4.847, 6.3, 0.649], [4.303, 1.437, 2.673], [12.687, 6.051, 3.156], [10.573, 7.977, 6.895], [8.606, 1.471, 12.727], [9.42, 3.623, 6.099]]}}, "structure_relaxed_by_dft": {"cubic_cell_side_angstrom": 14.14, "positions_angstrom": {"Ge": [[7.976, 3.397, 11.776], [1.754, 6.629, 1.6], [0.686, 3.851, 13.838], [4.176, 12.946, 7.594], [5.944, 11.081, 12.314], [9.473, 5.953, 11.863], [13.656, 1.404, 1.606], [11.834, 0.284, 4.242], [6.57, 0.278, 13.061], [3.811, 10.71, 5.077], [12.642, 12.215, 2.059], [6.646, 4.22, 2.903], [4.488, 13.974, 4.333], [6.944, 12.003, 5.733], [3.314, 10.651, 11.173], [11.277, 8.707, 10.87]], "S": [[3.325, 12.233, 3.536], [13.109, 7.783, 4.394], [7.831, 2.838, 6.858], [3.697, 0.56, 6.285], [12.502, 11.51, 9.69], [5.818, 1.247, 10.276], [2.645, 7.696, 6.057], [3.909, 7.136, 2.132], [12.908, 2.143, 3.59], [5.197, 4.238, 1.147], [0.796, 9.897, 12.807], [9.243, 6.982, 6.486], [6.392, 9.886, 1.315], [13.012, 6.34, 9.343], [3.934, 11.714, 13.046], [1.466, 2.448, 1.232], [1.833, 5.736, 13.691], [12.673, 13.235, 10.953], [9.609, 5.557, 3.152], [5.326, 10.222, 10.324], [12.237, 2.064, 14.12], [5.886, 6.514, 9.03], [1.01, 3.023, 11.77], [13.693, 0.363, 9.833], [10.041, 3.92, 11.114], [4.093, 0.22, 1.122], [9.497, 7.527, 10.27], [13.129, 11.314, 4.069], [13.599, 3.775, 6.803], [10.068, 0.592, 5.625], [5.39, 3.585, 4.665], [8.053, 10.876, 1.939], [3.042, 11.101, 7.119], [4.189, 6.088, 10.063], [7.495, 12.664, 12.026], [10.352, 6.913, 13.672], [9.632, 4.044, 1.801], [3.625, 4.162, 9.38], [12.088, 10.662, 0.578], [9.274, 9.148, 1.619], [1.694, 4.198, 8.936], [11.913, 8.012, 12.945], [10.038, 12.999, 6.706], [4.781, 1.155, 12.069], [8.335, 2.732, 2.748], [6.385, 12.618, 7.804], [0.817, 5.347, 3.213], [5.532, 7.882, 7.548], [3.292, 13.539, 9.59], [13.273, 3.432, 11.009], [6.384, 4.17, 6.369], [2.105, 8.83, 11.619], [11.164, 9.479, 2.075], [5.98, 13.565, 0.898], [13.52, 13.11, 4.986], [4.511, 6.859, 6.054], [10.665, 10.791, 10.212], [6.696, 13.694, 4.308], [5.969, 10.117, 5.018], [12.937, 5.403, 11.272], [0.397, 8.439, 1.561], [1.393, 4.272, 6.805], [2.561, 8.961, 4.437], [7.655, 6.241, 2.955], [7.43, 5.427, 12.575], [6.466, 3.168, 10.144], [12.638, 4.07, 0.163], [6.693, 9.324, 13.494], [0.2, 13.441, 1.304], [12.602, 7.258, 6.325], [13.404, 1.652, 6.87], [1.534, 9.83, 0.579], [13.251, 8.296, 9.81], [1.992, 12.01, 9.952], [9.133, 11.497, 5.631], [12.261, 1.195, 8.448], [9.617, 5.366, 7.749], [10.868, 13.49, 2.46], [5.042, 6.231, 0.693], [4.219, 1.432, 2.768], [13.042, 6.099, 3.23], [10.867, 8.195, 6.823], [8.285, 1.713, 13.192], [9.656, 3.773, 6.492]]}}, "run_times": ["melt and quench on a learned NEP in LAMMPS, and an anneal on PET-MAD-S 1.6, 6 runs (100 atoms): 1,136 to 1,209 s each on 4 vCPUs (AMD EPYC).", "r²SCAN+rVV10 relaxation in VASP, 6 runs (100 atoms): 272 to 668 s each on 16 vCPUs (AMD EPYC, Intel Xeon).", "r²SCAN response to a field in VASP, 4 runs (100 atoms): 689 to 2,400 s each on 16 vCPUs (AMD EPYC, Intel Xeon).", "r²SCAN+rVV10 force constants in VASP, 4 runs (100 atoms): 514 to 1,716 s each on 16 vCPUs (AMD EPYC, Intel Xeon).", "r²SCAN+rVV10 elastic constants in VASP, 5 runs (100 atoms): 724 to 1,658 s each on 16 vCPUs (AMD EPYC, Intel Xeon).", "HSE06 levels in VASP, 4 runs (100 atoms): 144 to 184 s each on 16 vCPUs (AMD EPYC, Intel Xeon).", "r²SCAN optical spectrum in VASP, 4 runs (100 atoms): 358 to 495 s each on 16 vCPUs (AMD EPYC, Intel Xeon).", "r²SCAN+rVV10 elastic constants in VASP, with no result: 809 s on 16 vCPUs (Intel Xeon)."]}